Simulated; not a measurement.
{"formula": "CaInCr2O8", "space_group": "I-4m2", "property": "effective masses", "method": {"name": "r²SCAN+U without spin–orbit coupling or phonons, as the bare bands' conductivity masses, averaged over each edge's carriers at 300 K", "program": "The DFT code and BoltzTraP2 26.3.1"}, "notes": ["A carrier's mass is the harmonic mean over directions.", "The distance to the next band is the least at one k-point, among the states within 0.1 eV of the edge.", "The masses are averaged over magnetic domains.", "Spin–orbit coupling on its heavy atoms can change the masses markedly.", "The moments are held in their order, which a real crystal may have lost at 300 K. Another order, even of nearly the same energy, can halve or double a heavy mass.", "These masses can depend strongly on the U, and with the same U two codes differed by a quarter in one of our tests. Real carriers in such a crystal may hop as small polarons, which are left out.", "The remaining notes are on the crystal's structure and ground state.", "r²SCAN+U can choose the wrong magnetic order, or give one to a crystal that really has none."], "caution": "Some of these results are doubtful; see the notes after them.", "values": {"electron_mass_mₑ": 2.4, "electron_masses_by_direction_mₑ": {"in the ab plane": 2.5, "along c": 2.2}, "electron_density_of_states_mass_mₑ": 2.2, "effective_density_of_conduction_states_at_300_K_per_cm3": 8.2e+19, "distance_to_the_next_conduction_band_of_its_spin_eV": 0.11, "hole_mass_mₑ": 10, "hole_masses_by_direction_mₑ": {"in the ab plane": 10, "along c": 10}, "hole_density_of_states_mass_mₑ": 10, "effective_density_of_valence_states_at_300_K_per_cm3": 8e+20, "distance_to_the_next_valence_band_of_its_spin_eV": 1.8}, "structure": {"cell": {"a": 7.122, "c": 6.114}, "sites": [["Ca", "2a", 0, 0, 0], ["In", "2c", 0, 0.5, 0.25], ["Cr", "2b", 0, 0, 0.5], ["Cr", "2d", 0, 0.5, 0.75], ["O", "8i", 0.1849, 0, 0.6613], ["O", "8i", 0.32, 0, 0.0715]], "relaxed_in": "r²SCAN+U (U = 1 eV on Cr)", "starting_structure": "a calculated one from the Alexandria database"}, "ground_state": {"method": "r²SCAN+U", "program": "dft", "energy_above_hull_meV_per_atom": 101, "magnetic_order": "antiferromagnetic"}, "notes_on_the_results": {"notes": ["The gap of these bands, 0.52 eV, is well under HSE06's, 1.93, but HSE06 can overstate the gaps of such compounds, so either may be the nearer.", "The real crystal may be a metal, without these band edges.", "The magnetic cell is twice as large as the crystal's primitive cell. That folds the bands, so the next band can be the same one, brought from another wavevector.", "The remaining notes are on the crystal's structure and ground state.", "In our tests on oxides of tetravalent or pentavalent Cr, so narrow a gap in r²SCAN with a U was typically a quarter of HSE06's. So it may be several times too narrow, though the only one that we could set against measurement was too wide."], "on_the_method": {"known_error": "We have no test on magnets or on bands as narrow as its holes', whose masses depend strongly on the functional and the U, and whose real carriers often hop as small polarons."}}, "run_times": {"this_property": ["r²SCAN+U single point with band energies, 5 runs (24 atoms, 288 k-points, spin-polarised): from 43 s (bands at 1 k-point) to 3.1 min (bands at 320 k-points) on 16 vCPUs (AMD EPYC), summing to 10 min.", "BoltzTraP2, band interpolation and Boltzmann transport (24 atoms, 10 bands, 304 irreducible k-points): 6 s on 4 vCPUs (Intel Xeon).", "Together these used 2.7 vCPU-hours."]}}